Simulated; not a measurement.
{"formula": "Sr3La4O9", "space_group": "Cc", "property": "surface energy and band edges", "of": {"face": "(1 1 0)", "terminations": ["O, with La (out of LaO) at 0.13 Å, O at 0.28 Å and O at 0.37 Å beneath it as cut", "O (out of LaO), with SrLaO at 0.42 Å beneath it as cut"]}, "method": {"name": "r²SCAN on a slab", "program": "dft"}, "notes": ["The cut isn't flat, but goes round some atoms.", "The slab's two sides differ, so its energy and stress are their means, and any pair of numbers is in the order of the terminations.", "The slab is bare and stoichiometric. A learned potential (PET-OMat) chose its cut.", "The remaining notes are on the crystal's structure and ground state.", "The gap in r²SCAN is typically 20 to 30% too narrow, by our tests."], "caution": "Some of these results are doubtful; see the notes after them.", "values": {"mean_surface_energy_J_per_m2": null, "ionisation_energy_eV": null, "electron_affinity_eV": null}, "structure": {"cell": {"a": 11.781, "b": 7.293, "c": 13.427, "beta": 115.21}, "sites": [["Sr", "4a", 0, 0.0652, 0], ["Sr", "4a", 0.0964, 0.1603, 0.276], ["Sr", "4a", 0.1809, 0.4188, 0.9453], ["La", "4a", 0.0961, 0.3593, 0.6592], ["La", "4a", 0.3056, 0.1249, 0.5674], ["La", "4a", 0.3541, 0.3124, 0.225], ["La", "4a", 0.376, 0.1292, 0.863], ["O", "4a", 0.0643, 0.1377, 0.847], ["O", "4a", 0.0927, 0.2656, 0.4725], ["O", "4a", 0.1281, 0.3467, 0.1071], ["O", "4a", 0.1983, 0.0576, 0.682], ["O", "4a", 0.2924, 0.4299, 0.8196], ["O", "4a", 0.3316, 0.1756, 0.3971], ["O", "4a", 0.3696, 0.1863, 0.0443], ["O", "4a", 0.3823, 0.4195, 0.622], ["O", "4a", 0.481, 0.0244, 0.7516]], "relaxed_in": "r²SCAN", "starting_structure": "a calculated one from the Materials Project", "slab": {"atoms": 96, "thickness_A": 18.1, "surface_cell": {"a": 6.93, "b": 12.68, "gamma": 99.4}}}, "ground_state": {"method": "r²SCAN", "program": "dft", "energy_above_hull_meV_per_atom": 38, "magnetic_order": "none"}, "notes_on_the_results": {"notes": ["As cut, the slab has an electric field inside, from a polar cut or from charge that passes between its sides, and it wasn't relaxed. Another termination of this face needn't have one. Such a field tilts a slab's levels, and makes its energy depend on its thickness. So its figures are unreliable, and none is given as a value.", "The cut breaks 11.5 La–O (2.37 to 3.17 Å) and 10.4 Sr–O (2.47 to 2.74 Å) bonds per nm², besides 1.2 Sr–O (3.34 Å) contacts, for the two new faces together."], "on_the_method": {"known_error": "None applies, since it gives no value."}}, "run_times": {"this_property": ["The learned potential PET-OMat, first guess at the structure, which DFT may not use (32 atoms): 9 s on 4 vCPUs (AMD EPYC).", "The learned potential PET-OMat, screening and relaxations of candidate slabs, 6 runs: from 64 s (at most 128 atoms, 1 face) to 8.4 min (at most 128 atoms, 17 faces) on 16 vCPUs, summing to 21 min.", "r²SCAN single point, 31 runs: from 17 s (64 atoms, 12 k-points) to 13 min (128 atoms, 40 k-points, cell with vacuum) on 16 vCPUs, summing to 2.1 h.", "r²SCAN single point, 5 runs (32 atoms): from 23 s (24 k-points) to 71 s (30 k-points) on 4 vCPUs, summing to 3.0 min.", "r²SCAN single point, 3 runs (cell with vacuum): from 8.9 min (128 atoms, 40 k-points) to 17 min (192 atoms, 24 k-points) on 32 vCPUs (Intel Xeon), summing to 42 min.", "r²SCAN relaxation in a fixed cell, 6 runs (cell with vacuum): from 82 s (96 atoms, 3 k-points, 7 steps) to 5.7 min (160 atoms, 3 k-points, 8 steps) on 16 vCPUs (Intel Xeon), summing to 21 min.", "r²SCAN single point with band energies, 3 runs (bands at 17 k-points, cell with vacuum): from 9.2 min (160 atoms, 6 k-points) to 12 min (128 atoms, 15 k-points) on 16 vCPUs (Intel Xeon), summing to 32 min.", "r²SCAN single point with band energies (32 atoms, 15 k-points, bands at 1 k-point): 20 s on 4 vCPUs (Intel Xeon).", "HSE06 single point with band energies (32 atoms, 15 k-points, bands at 1 k-point): 32 s on 16 vCPUs (Intel Xeon).", "HSE06 single point, 2 runs (cell with vacuum): 3.6 min (96 atoms, 2 k-points) and 4.8 min (64 atoms, 6 k-points) on 16 vCPUs (Intel Xeon).", "Together these used 78 vCPU-hours.", "These runs were for 11 cuts of its faces together."]}}